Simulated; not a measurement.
{"fragment": "Ni(tmeda)(C2H4)Cl", "formula": "NiC8H20N2Cl", "abbreviations": {"tmeda": "tetramethylethylenediamine, C6H16N2"}, "face": "NiAl(110)", "about": "Part of a network of reactions for the thermal atomic layer deposition of NiAl on itself. The slab was cut from the crystal at rev-vdW-DF2's lattice (a = 2.881 Å), and is 6.2 Å thick, with its lowest 50% of atoms held and Al and Ni outermost. In rev-vdW-DF2 it had the lowest surface energy of 8 endings of 5 low-index faces that aren't polar, each in its smallest cell, at chemical potentials midway between those of the film's equilibria with its two neighbouring solids. In rev-vdW-DF2's tests of this slab with Cl, CO and an adatom, a finer k-mesh than the energies' moved an energy of adsorption by up to 0.02 eV (1.2%), a wider cell (where the site was the same) by 0.01 eV (1.1%), and more held layers by 0.04 eV (2.9%), where the percentages are of those energies' mean size.", "method": "Plane-wave PAW DFT. rev-vdW-DF2 made the structures and vibrations, from starts that learned potentials proposed, and r²SCAN+rVV10, optB88-vdW and RPBE are single points on those structures. optB88-vdW is close kin to rev-vdW-DF2, so their agreement shows little, and RPBE has no dispersion, so it binds large fragments too weakly. A star marks what is adsorbed. Each fragment is alone in its cell on a clean face, where a film that grows is crowded and rough. Energies are electronic, with no zero-point energy unless they say so. The slab is Al56Ni56, with its lowest 56 atoms held, in a cell of 1.64 nm² by 25 Å, with a dipole correction. Its k-mesh is 2×2 shifted for structures and 3×3 for energies, which are extrapolated from a Gaussian smearing of 0.2 eV. Each energy had a search for lower electronic states. rev-vdW-DF2's also tested for a magnet, and the other methods have spin only where it found one. Free molecules and solids were relaxed in rev-vdW-DF2 too, in cells and meshes of their own, and each method has one cutoff for them and the slab. Atoms count as bonded within 1.22 times the sum of their covalent radii plus 0.1 Å, and hollows of different stacking aren't told apart. Wavenumbers are with the slab held still, so by the reduced mass the stretch of a bond to one of its atoms is too low, by up to about half where that atom is much the lighter.", "search": "The learned potential PET-MAD relaxed 112 starts, which were made by docking it at random sites. It then tried 96 changes to the lowest. Another learned potential relaxed 144 more starts. DFT relaxed 4 of the proposed structures.", "known_errors": ["Against 9 binding energies of H, O and small molecules on Ru, Rh and Ir, derived from measurements, the mean absolute error was 0.33 eV (29% of the mean size) in rev-vdW-DF2, 0.49 (43%) in r²SCAN+rVV10, 0.33 (29%) in optB88-vdW and 0.29 (25%) in RPBE. In rev-vdW-DF2, all of them were too strong. RPBE's error is mostly that of NH₃ and two alkanes, which it binds too weakly or not at all. In rev-vdW-DF2, 7 differences between them of over 0.2 eV (0.61 on average) were 25% off, and 100% had the right sign. So rev-vdW-DF2 missed our pass mark (0.2 eV and 25%, with differences under 50% off and 85% right in sign). Trends between faces are barely tested. No measured case had a halogen, a precursor or a large ligand, or was on Mo or a compound.", "In all 26 whole reactions that were checked against tabulated enthalpies (of metal halides, carbonyls and RuO₄), all four methods put the way from the gaseous precursor to the film too far uphill, by a mean 1.6 to 1.9 eV a molecule (47% to 57% of the mean size). Their spread doesn't show this error, and how it's shared among the steps is unknown.", "A random 75 early fragments were searched again, about three times as hard and from another seed. In rev-vdW-DF2 that found a state over 0.1 eV lower (3% of a mean formation energy) in 6 of them, by at most 0.8 eV. The larger ones among them had had about 50 to 65 starts on PET-MAD, where later ones have 112."], "first_starts_that_became_something_else_on_PET-MAD": {"Ni(tmeda)(C2H4)* + Cl*": 28, "Ni(C2H4)Cl* + tmeda*": 2}, "formation_energy_eV": {"reaction": "Ni(solid) + 8 CH4(g) + 2 NH3(g) + HCl(g) → Ni(tmeda)(C2H4)Cl* + 9.5 H2(g)", "rev-vdW-DF2": 5.81, "r²SCAN+rVV10": 6.64, "optB88-vdW": 5.46, "RPBE": 9.73, "range": "4.27 eV, 62% of their mean size (1.18 eV without RPBE)", "signs": "agree"}, "in_rev-vdW-DF2": {"bonded": "Ni to 2 Al; N to 1 Al; Cl to 1 Al", "bonds_to_the_slab_Å": {"Ni1–Al(s)": [2.38, 2.55], "N23–Al(s)": [2.27], "Cl32–Al(s)": [2.39]}, "own_bonds_Å": {"Ni1–C2": 2.06, "Ni1–C5": 2.11, "C2–C5": 1.38, "C8–N12": 1.48, "N12–C13": 1.48, "N12–C17": 1.48, "C17–C20": 1.52, "C20–N23": 1.49, "N23–C24": 1.48, "N23–C28": 1.48, "Ni1–Cl32": 2.38}, "bader_charge_e": -0.97, "bader_charges_e": {"Ni1": -0.05, "C2": -0.12, "C5": -0.12, "C8": 0.3, "N12": -0.92, "C13": 0.29, "C17": 0.29, "C20": 0.28, "N23": -1.08, "C24": 0.27, "C28": 0.28, "Cl32": -0.73}, "work_function_eV": {"clean": 4.87, "with_it": 3.74}, "largest_move_of_a_slab_atom_Å": 0.36, "structure_Å": "Ni1 0.00 0.00 2.03; C2 -1.07 1.41 3.09; H3 -1.15 2.31 2.47; H4 -0.52 1.54 4.02; C5 -1.90 0.32 2.89; H6 -2.06 -0.41 3.68; H7 -2.68 0.34 2.12; C8 0.56 -1.12 4.81; H9 -0.39 -0.64 5.07; H10 0.79 -1.87 5.59; H11 1.34 -0.35 4.79; N12 0.44 -1.75 3.48; C13 -0.69 -2.71 3.49; H14 -0.77 -3.18 2.50; H15 -1.63 -2.22 3.72; H16 -0.51 -3.50 4.25; C17 1.64 -2.58 3.20; H18 1.65 -3.42 3.92; H19 1.49 -3.00 2.19; C20 2.96 -1.84 3.25; H21 2.88 -0.88 2.72; H22 3.25 -1.62 4.30; N23 4.07 -2.61 2.62; C24 5.33 -1.93 3.01; H25 5.30 -0.88 2.69; H26 6.18 -2.42 2.52; H27 5.46 -1.97 4.10; C28 4.13 -4.00 3.12; H29 4.16 -4.00 4.23; H30 3.27 -4.58 2.77; H31 5.04 -4.47 2.73; Cl32 1.92 1.35 2.45; Al(s) 1.58 0.73 0.16; Al(s) -0.83 -0.97 0.02; Al(s) 3.91 -2.58 0.36"}, "doubts": ["Some of these results are doubtful; see the notes after them."], "notes_on_the_results": {"doubts": ["In DFT 3 of its 4 starts didn't stay whole, and the lowest of those became Ni(C2H4)Cl* + tmeda*, so this minimum may be a high and short-lived one, whose energy is no guide to how strongly the face binds it."]}, "run_times": ["a search for a fragment's poses with the learned potential PET-MAD (144 atoms): 1,822 s on 16 vCPUs (Intel Xeon).", "relaxations with a learned potential, and not DFT (144 atoms): 33 s on one shared H100.", "rev-vdW-DF2 relaxation of a slab, 5 runs (112 to 144 atoms): 39 to 1,793 s each on 16 vCPUs (AMD EPYC, Intel Xeon).", "rev-vdW-DF2 single point on a slab, with a search for lower electronic states, 3 runs (112 to 144 atoms): 30 to 655 s each on 16 vCPUs (AMD EPYC, Intel Xeon).", "r²SCAN+rVV10 single point on a slab, with a search for lower electronic states, 2 runs (112 to 144 atoms): 181 to 273 s each on 16 vCPUs (AMD EPYC).", "optB88-vdW single point on a slab, with a search for lower electronic states, 2 runs (112 to 144 atoms): 49 to 114 s each on 16 vCPUs (AMD EPYC).", "RPBE single point on a slab, with a search for lower electronic states, 2 runs (112 to 144 atoms): 39 to 131 s each on 16 vCPUs (AMD EPYC, Intel Xeon).", "rev-vdW-DF2 force constants of an adsorbate by finite differences in the DFT code, 6 runs (144 atoms): 916 to 1,543 s each on 16 vCPUs (AMD EPYC, Intel Xeon)."]}